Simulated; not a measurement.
{"fragment": "NH", "formula": "HN", "covered_by": "Al(CH3)*, 7 in the cell, or 7.5 a nm²", "face": "NiAl(110)", "about": "Part of a network of reactions for the thermal atomic layer deposition of NiAl on itself. The slab was cut from the crystal at rev-vdW-DF2's lattice (a = 2.881 Å), and is 6.2 Å thick, with its lowest 50% of atoms held and Al and Ni outermost. In rev-vdW-DF2 it had the lowest surface energy of 8 endings of 5 low-index faces that aren't polar, each in its smallest cell, at chemical potentials midway between those of the film's equilibria with its two neighbouring solids. In rev-vdW-DF2's tests of this slab with Cl, CO and an adatom, a finer k-mesh than the energies' moved an energy of adsorption by up to 0.02 eV (1.2%), a wider cell (where the site was the same) by 0.01 eV (1.1%), and more held layers by 0.04 eV (2.9%), where the percentages are of those energies' mean size.", "method": "Plane-wave PAW DFT in our DFT code. rev-vdW-DF2 made the structures and vibrations, from starts that learned potentials proposed, and r²SCAN+rVV10, optB88-vdW and RPBE are single points on those structures. optB88-vdW is close kin to rev-vdW-DF2, so their agreement shows little. RPBE has no dispersion, so it binds large fragments too weakly, to the slab and to each other. A star marks what is adsorbed. Energies are electronic, with no zero-point energy unless they say so. PET-MAD ran with D3 dispersion. The slab is Al32Ni32, with its lowest 32 atoms held, in a cell of 0.94 nm² by 25 Å, with a dipole correction. Its k-mesh is 2×2 shifted for structures and 3×3 for energies, which are extrapolated from a Gaussian smearing of 0.2 eV. Each energy had a search for lower electronic states. rev-vdW-DF2's also tested for a magnet, and the other methods have spin only where it found one. In a bond or a structure the slab's atoms are marked (s) and the layer's (l), and z is from the slab's highest atom under the layer alone. Atoms count as bonded within 1.22 times the sum of their covalent radii plus 0.1 Å, and hollows of different stacking aren't told apart. Wavenumbers are with the slab held still, so by the reduced mass the stretch of a bond to one of its atoms is too low, by up to about half where that atom is much the lighter. The layer is held still too, so the stretch of a heavy atom's bond to one of its light atoms can be several times too low. The layer's copies are spectators, and whatever the equation names is added to them. Every structure has that same count, which stay whole on the slab but are arranged anew, and its energy is taken against the layer alone, as its own search arranged it, which needn't be the lowest way. What is added can squeeze the spectators into the rest of a small cell, which can cost more than on a wide face at this coverage. Only a metal atom that is added, bare or in a complex, may bond to spectators, and not if one of its ligands is their like. Any other bond to one counts as another species, and so as another step. Whether such a layer would form, or last at a process's temperature, isn't tested here.", "the_layer_alone_in_rev-vdW-DF2": {"copies_by_their_bonds": {"Al to 2 Al and 2 Ni": 7}, "contacts_of_bonding_length_between_copies": {"Al–Al": 6}}, "known_errors": ["Against 9 binding energies of H, O and small molecules on Ru, Rh and Ir, derived from measurements, the mean absolute error was 0.33 eV (29% of the mean size) in rev-vdW-DF2, 0.49 (43%) in r²SCAN+rVV10, 0.33 (29%) in optB88-vdW and 0.29 (25%) in RPBE. In rev-vdW-DF2, all of them were too strong. RPBE's error is mostly that of NH₃ and two alkanes, which it binds too weakly or not at all. In rev-vdW-DF2, 7 differences between them of over 0.2 eV (0.61 on average) were 25% off, and 100% had the right sign. So rev-vdW-DF2 missed our pass mark (0.2 eV and 25%, with differences under 50% off and 85% right in sign). Trends between faces are barely tested. No measured case had a halogen, a precursor or a large ligand, or was on Mo or a compound.", "That check is of clean faces. Among spectators only two values were checked, water's binding among O on Ru and CO's barrier to burning among O on Rh (with 0.44 of a layer, against the measured 0.5), and the mean absolute error was 0.18 eV (20% of the mean size) in rev-vdW-DF2, 0.33 (37%) in r²SCAN+rVV10, 0.18 (21%) in optB88-vdW and 0.27 (30%) in RPBE. These are too few for a pass.", "A lower arrangement may exist. A fragment that is no step's reactant has seldom had such a start.", "Of 161 random states and tops on covered faces, a search twice as long from another seed found one lower by over 0.1 eV for 29 (18%), by 1.12 eV at most, and only a higher one for 25. It found one for 1 of the 2 that had none.", "In 14 random cases with no spin in the narrower cells, VASP's r²SCAN+rVV10 gave the saddles' heights over their two ends within 0.008 eV of this program's on average (1.0% of their mean size), and 0.04 eV at worst."], "search": "The learned potential PET-MAD relaxed 72 starts, and then 32 changes to the lowest. Some were set aside, as it bonded to a spectator (39 starts); a spectator broke up (21 starts). Another learned potential relaxed the lowest again. DFT relaxed 5 of the proposed structures.", "reaction": "NH3(g) → NH* + H2(g)", "its_energy_eV": {"covered": {"rev-vdW-DF2": 0.3, "r²SCAN+rVV10": 0.26, "optB88-vdW": 0.24, "RPBE": 0.92, "range": "0.68 eV, 158% of their mean size (0.06 eV without RPBE)", "signs": "agree"}, "clean": {"rev-vdW-DF2": -0.32, "r²SCAN+rVV10": -0.35, "optB88-vdW": -0.42, "RPBE": 0.18}}, "rise_from_the_clean_face_eV": {"rev-vdW-DF2": 0.61, "r²SCAN+rVV10": 0.61, "optB88-vdW": 0.66, "RPBE": 0.74, "range": "0.13 eV, 20% of their mean size (0.05 eV without RPBE)", "signs": "agree"}, "in_rev-vdW-DF2": {"bonded": "N to 2 Al and 2 Ni", "bonded_on_the_clean_face": "N to 2 Al and 1 Ni", "bonds_to_the_slab_Å": {"N1–Ni(s)": [2.01, 2.01], "N1–Al(s)": [2.01, 2.07]}, "own_bonds_Å": {"N1–H2": 1.02}, "bader_charge_e": -1.28, "bader_charges_e": {"N1": -1.62, "H2": 0.34}, "work_function_eV": {"the_layer_alone": 4.16, "with_it": 4.0}, "wavenumbers_cm-1": "280 437 443 821 919 3351", "to_the_nearest_spectators_Å": ["N1–Al(l) 3.07", "N1–Al(l) 3.07", "N1–Al(l) 3.95"], "structure_Å": "N1 0.00 0.00 0.83; H2 -0.03 0.02 1.85; Al(s) -1.52 1.07 -0.09; Al(s) 1.49 -1.05 -0.03; Ni(s) 0.94 1.43 -0.21; Ni(s) -1.04 -1.37 -0.21; Al(l) -1.68 -2.38 1.79; Al(l) 1.68 2.38 1.79; Al(l) -3.11 2.20 1.88"}, "notes_on_the_results": {"doubts": ["In rev-vdW-DF2 1 of 5 starts of NH* didn't stay as they were. The lowest of those bonded to a spectator, or changed or pushed off one, 0.38 eV above the given state."]}, "run_times": ["a search for a fragment's layers with the learned potential PET-MAD (119 atoms): 1,716 s on 16 vCPUs (AMD EPYC).", "anneals by molecular dynamics, and relaxations with a learned potential, and not DFT (99 atoms): 144 s on one shared H100.", "relaxations with a learned potential, and not DFT, 2 runs (99 to 101 atoms): 1 to 2 s each on one shared H100.", "rev-vdW-DF2 relaxation of a slab in our DFT code, 9 runs (99 to 101 atoms): 70 to 305 s each on 16 vCPUs (AMD EPYC, Intel Xeon).", "rev-vdW-DF2 single point on a slab in our DFT code, with a search for lower electronic states, 4 runs (99 to 101 atoms): 36 to 218 s each on 16 vCPUs (AMD EPYC).", "a search for a fragment's poses with the learned potential PET-MAD (66 atoms): 116 s on 16 vCPUs (Intel Xeon).", "a search for a fragment's poses among spectators with the learned potential PET-MAD (101 atoms): 415 s on 16 vCPUs (Intel Xeon).", "r²SCAN+rVV10 single point on a slab in our DFT code, with a search for lower electronic states, 2 runs (99 to 101 atoms): 86 to 129 s each on 16 vCPUs (AMD EPYC).", "optB88-vdW single point on a slab in our DFT code, with a search for lower electronic states, 2 runs (99 to 101 atoms): 33 to 61 s each on 16 vCPUs (AMD EPYC).", "RPBE single point on a slab in our DFT code, with a search for lower electronic states, 2 runs (99 to 101 atoms): 22 to 25 s each on 16 vCPUs (AMD EPYC).", "rev-vdW-DF2 force constants of an adsorbate by finite differences in our DFT code (101 atoms): 307 s on 16 vCPUs (Intel Xeon)."]}